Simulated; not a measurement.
{"material": "monolayer GaS on Al(111)", "family": "contacts to monolayer semiconductors", "design": {"channel": "GaS", "contact": "Al", "face": null}, "system": "monolayer GaS on Al(111)", "channel": "GaS", "contact": "Al", "contact_structure": "fcc", "contact_face": "(111)", "method": "One unstrained sheet on a slab of the contact, relaxed in r²SCAN+rVV10 by our DFT code, with 0.1 eV of Gaussian smearing, from a structure that the learned potential PET-MAD had chosen and relaxed. The free sheet's HSE06 band edges, with spin–orbit shifts from r²SCAN in VASP, are placed by the electrostatic potential at the sheet's innermost atoms. The values are the cells' weighted mean.", "check_against_measurements": {"summary": "Against published spectra of 18 monolayers on clean conductors (such as those of Bruix et al.), hole barriers were 0.20 eV off (root mean square, and 0.64 at worst), and the change from one channel to another 0.13 eV off, while three monolayer transistors' electron barriers (Xing et al. and Liu et al.) were 0.16 to 0.63 eV under the calculated ones. The change from one contact to another is much less sure: in those spectra it was 0.23 eV off, no better than predicting no change (0.20), and in devices, mostly of thicker flakes that were calculated as one sheet, it was 0.34 eV off against 0.42, a gain that rests on one laboratory's series, with only 5 of 14 large calculated changes measured at half their size or more. One more measured contact gave no result, as its relaxation didn't settle. A later comparison, with one spectrum each of MoSSe, WSSe, PtTe₂, phosphorene, arsenene and PbI₂ (such as that of Sakano et al.), was worse: their hole barriers were 0.38 eV off (0.73 for phosphorene), and a change of channel 0.41 eV, against 0.73 for predicting none. Beyond those, only the dichalcogenides of Mo and W, PtSe₂, InSe and GaSe were compared. The other properties, the metallic compounds and most of the other contacts weren't.", "properties": {"electron barrier": {"bar": "missed, with an error of 0.23 eV in a change of contact in spectra, against 0.20 for predicting no change, though it met the bar in devices and, over all the spectra, for a change of channel", "least_change_taken_as_resolved": "0.45 eV"}, "hole barrier": {"bar": "missed, with an error of 0.23 eV in a change of contact in spectra, against 0.20 for predicting no change, though it met the bar in devices and, over all the spectra, for a change of channel", "least_change_taken_as_resolved": "0.45 eV"}}, "failed": {"a barrier's change between two contacts, against spectra": "an error in a change of 0.23 eV, against a bar of 0.40 and 0.20 for predicting no change, though it beat that against devices"}}, "limits": "This is an ideal, clean and static contact to an undoped sheet, unlike a metal that is evaporated straight onto one. The free sheet's edges are moved rigidly, which leaves out the contact's screening of the gap and the mixing of their states. Barriers read from transistors can be far lower. Only pure Fe, Co and Ni have spin, and no charge density wave is looked for, though a contact's free top layer can relax into one. The sheet can shift one thin slab's work function by up to about 0.3 eV.", "definitions": "The electron barrier is the sheet's conduction edge less the Fermi level, and the hole barrier the Fermi level less its valence edge. The spacing is between the two facing planes of atoms. The work of separation parts the two without letting either relax.", "free_sheet": {"structure": "GaSe type", "lattice_A": [3.576, 3.576], "ionisation_energy_eV": 6.808, "electron_affinity_eV": 3.534}, "values": {"electron_barrier_eV": 0.626, "hole_barrier_eV": 2.648, "work_function_of_slab_underside_eV": 4.135, "vacuum_level_change_on_adding_sheet_eV": 0.039, "rigid_work_of_separation_J_per_m2": 0.293, "spacing_between_outer_planes_A": 3.449}, "cells": [{"contact_thickness": "4 planes", "contact_strains": [-0.0024, -0.0024], "area_A2": 143.96, "weight": 0.5, "values": {"electron_barrier_eV": 0.587, "hole_barrier_eV": 2.687, "work_function_of_slab_underside_eV": 4.07, "vacuum_level_change_on_adding_sheet_eV": 0.071, "rigid_work_of_separation_J_per_m2": 0.299, "spacing_between_outer_planes_A": 3.395}, "largest_force_eV_per_A": 0.038, "structure_from_learned_potential": {"cell_A": [[-3.576, 12.387, 0.0], [-8.94, -9.291, 0.0], [0.0, 0.0, 28.73]], "symbols": ["Ga", "Ga", "S", "S", "Ga", "Ga", "S", "S", "Ga", "Ga", "S", "S", "Ga", "Ga", "S", "S", "Ga", "Ga", "S", "S", "Ga", "Ga", "S", "S", "Ga", "Ga", "S", "S", "Ga", "Ga", "S", "S", "Ga", "Ga", "S", "S", "Ga", "Ga", "S", "S", "Ga", "Ga", "S", "S", "Ga", "Ga", "S", "S", "Ga", "Ga", "S", "S", "Al", "Al", "Al", "Al", "Al", "Al", "Al", "Al", "Al", "Al", "Al", "Al", "Al", "Al", "Al", "Al", "Al", "Al", "Al", "Al", "Al", "Al", "Al", "Al", "Al", "Al", "Al", "Al", "Al", "Al", "Al", "Al", "Al", "Al", "Al", "Al", "Al", "Al", "Al", "Al", "Al", "Al", "Al", "Al", "Al", "Al", "Al", "Al", "Al", "Al", "Al", "Al", "Al", "Al", "Al", "Al", "Al", "Al", "Al", "Al", "Al", "Al", "Al", "Al", "Al", "Al", "Al", "Al", "Al", "Al", "Al", "Al", "Al", "Al", "Al", "Al", "Al", "Al", "Al", "Al", "Al", "Al", "Al", "Al"], "positions_A": [[-15.084, -0.529, 20.642], [-15.09, -0.521, 18.18], [-15.093, 1.541, 21.708], [-15.086, 1.537, 17.067], [-16.88, 2.572, 20.635], [-16.881, 2.573, 18.172], [-16.878, 4.636, 21.711], [-16.879, 4.651, 17.069], [-18.667, 5.671, 20.643], [-18.663, 5.673, 18.184], [-18.664, 7.734, 21.722], [-18.657, 7.747, 17.08], [-13.3, 2.572, 20.639], [-13.305, 2.568, 18.18], [-13.306, 4.638, 21.714], [-13.308, 4.646, 17.077], [-15.091, 5.677, 20.642], [-15.095, 5.672, 18.182], [-15.091, 7.735, 21.729], [-15.093, 7.75, 17.065], [-16.874, 8.767, 20.649], [-16.878, 8.772, 18.191], [-16.878, 10.831, 21.726], [-16.863, 10.828, 17.066], [-11.517, 5.673, 20.642], [-11.523, 5.671, 18.188], [-11.517, 7.735, 21.724], [-11.533, 7.736, 17.073], [-13.306, 8.766, 20.652], [-13.306, 8.764, 18.196], [-13.304, 10.829, 21.73], [-13.312, 10.818, 17.067], [-15.089, 11.856, 20.649], [-15.089, 11.859, 18.192], [-15.094, 13.925, 21.72], [-15.083, 13.914, 17.082], [-7.935, 5.667, 20.646], [-7.936, 5.674, 18.194], [-7.938, 7.737, 21.714], [-7.936, 7.732, 17.081], [-9.731, 8.763, 20.643], [-9.731, 8.768, 18.182], [-9.727, 10.832, 21.711], [-9.74, 10.825, 17.068], [-11.522, 11.856, 20.642], [-11.515, 11.858, 18.184], [-11.514, 13.924, 21.715], [-11.518, 13.922, 17.087], [-13.305, 14.956, 20.647], [-13.302, 14.954, 18.195], [-13.305, 17.026, 21.715], [-13.304, 17.024, 17.1], [0.0, 0.008, 13.923], [-1.278, 2.52, 13.978], [-2.808, 0.157, 13.908], [-4.346, -2.21, 13.907], [-5.881, -4.568, 13.931], [-7.412, -6.923, 13.934], [-2.556, 5.02, 14.116], [-4.091, 2.668, 13.968], [-5.622, 0.305, 13.911], [-7.159, -2.056, 13.968], [-8.687, -4.415, 14.039], [-3.834, 7.525, 14.082], [-5.368, 5.169, 14.004], [-6.904, 2.813, 13.928], [-8.435, 0.452, 13.963], [-9.962, -1.903, 14.114], [-5.107, 10.029, 13.943], [-6.642, 7.67, 13.948], [-8.18, 5.316, 13.927], [-9.711, 2.958, 13.928], [-11.241, 0.598, 14.001], [-11.154, 2.212, 11.634], [-8.855, -7.668, 11.634], [-1.447, -0.737, 11.634], [-2.98, -3.097, 11.634], [-8.088, 6.931, 11.634], [-9.621, 4.572, 11.634], [-1.192, 4.129, 11.634], [-2.724, 1.77, 11.634], [-4.257, -0.59, 11.634], [-5.79, -2.949, 11.634], [-7.322, -5.309, 11.634], [-2.469, 6.636, 11.634], [-4.002, 4.277, 11.634], [-5.534, 1.917, 11.634], [-7.067, -0.442, 11.634], [-8.599, -2.802, 11.634], [-3.746, 9.143, 11.634], [-5.279, 6.784, 11.634], [-6.811, 4.424, 11.634], [-8.344, 2.065, 11.634], [-9.876, -0.295, 11.634], [-9.791, 1.327, 9.327], [-11.068, 3.834, 9.327], [-3.661, 10.765, 9.327], [-5.194, 8.406, 9.327], [-6.726, 6.046, 9.327], [-8.259, 3.687, 9.327], [-8.77, -6.046, 9.327], [-1.362, 0.885, 9.327], [-2.895, -1.475, 9.327], [-4.427, -3.834, 9.327], [-5.96, -6.194, 9.327], [-10.047, -3.539, 9.327], [-2.639, 3.392, 9.327], [-4.172, 1.032, 9.327], [-5.704, -1.327, 9.327], [-7.237, -3.687, 9.327], [-2.384, 8.258, 9.327], [-3.916, 5.899, 9.327], [-5.449, 3.539, 9.327], [-6.982, 1.18, 9.327], [-8.514, -1.18, 9.327], [-8.429, 0.442, 7.0], [-9.706, 2.949, 7.0], [-11.239, 0.59, 7.0], [-3.831, 7.521, 7.0], [-5.364, 5.161, 7.0], [-6.896, 2.802, 7.0], [-7.407, -6.931, 7.0], [0.0, 0.0, 7.0], [-5.108, 10.028, 7.0], [-6.641, 7.668, 7.0], [-8.174, 5.309, 7.0], [-8.684, -4.424, 7.0], [-1.277, 2.507, 7.0], [-2.81, 0.148, 7.0], [-4.342, -2.212, 7.0], [-5.875, -4.572, 7.0], [-9.962, -1.917, 7.0], [-2.554, 5.014, 7.0], [-4.087, 2.654, 7.0], [-5.619, 0.295, 7.0], [-7.152, -2.065, 7.0]]}, "structure_after_dft": {"cell_A": [[-3.576, 12.387, 0.0], [-8.94, -9.291, 0.0], [0.0, 0.0, 28.73]], "symbols": ["Ga", "Ga", "S", "S", "Ga", "Ga", "S", "S", "Ga", "Ga", "S", "S", "Ga", "Ga", "S", "S", "Ga", "Ga", "S", "S", "Ga", "Ga", "S", "S", "Ga", "Ga", "S", "S", "Ga", "Ga", "S", "S", "Ga", "Ga", "S", "S", "Ga", "Ga", "S", "S", "Ga", "Ga", "S", "S", "Ga", "Ga", "S", "S", "Ga", "Ga", "S", "S", "Al", "Al", "Al", "Al", "Al", "Al", "Al", "Al", "Al", "Al", "Al", "Al", "Al", "Al", "Al", "Al", "Al", "Al", "Al", "Al", "Al", "Al", "Al", "Al", "Al", "Al", "Al", "Al", "Al", "Al", "Al", "Al", "Al", "Al", "Al", "Al", "Al", "Al", "Al", "Al", "Al", "Al", "Al", "Al", "Al", "Al", "Al", "Al", "Al", "Al", "Al", "Al", "Al", "Al", "Al", "Al", "Al", "Al", "Al", "Al", "Al", "Al", "Al", "Al", "Al", "Al", "Al", "Al", "Al", "Al", "Al", "Al", "Al", "Al", "Al", "Al", "Al", "Al", "Al", "Al", "Al", "Al", "Al", "Al"], "positions_A": [[-15.109, -0.545, 20.759], [-15.109, -0.544, 18.321], [-15.11, 1.52, 21.835], [-15.107, 1.519, 17.236], [-16.897, 2.555, 20.761], [-16.896, 2.553, 18.322], [-16.896, 4.619, 21.835], [-16.898, 4.622, 17.241], [-18.684, 5.652, 20.761], [-18.687, 5.651, 18.325], [-18.684, 7.716, 21.836], [-18.685, 7.717, 17.238], [-13.324, 2.554, 20.762], [-13.319, 2.553, 18.322], [-13.322, 4.618, 21.836], [-13.321, 4.62, 17.237], [-15.108, 5.652, 20.76], [-15.106, 5.649, 18.324], [-15.109, 7.716, 21.835], [-15.109, 7.715, 17.237], [-16.896, 8.748, 20.76], [-16.896, 8.748, 18.322], [-16.897, 10.811, 21.835], [-16.894, 10.81, 17.232], [-11.534, 5.651, 20.763], [-11.533, 5.649, 18.324], [-11.534, 7.716, 21.836], [-11.537, 7.714, 17.235], [-13.322, 8.749, 20.761], [-13.322, 8.748, 18.323], [-13.322, 10.813, 21.835], [-13.323, 10.809, 17.232], [-15.111, 11.844, 20.76], [-15.108, 11.844, 18.321], [-15.111, 13.908, 21.835], [-15.106, 13.906, 17.234], [-7.957, 5.65, 20.763], [-7.958, 5.651, 18.326], [-7.958, 7.716, 21.835], [-7.958, 7.713, 17.239], [-9.746, 8.747, 20.761], [-9.748, 8.746, 18.324], [-9.746, 10.813, 21.834], [-9.748, 10.81, 17.238], [-11.534, 11.845, 20.761], [-11.534, 11.845, 18.323], [-11.533, 13.91, 21.836], [-11.535, 13.91, 17.24], [-13.322, 14.942, 20.764], [-13.324, 14.942, 18.327], [-13.322, 17.006, 21.838], [-13.321, 17.006, 17.238], [-0.002, -0.001, 13.833], [-1.281, 2.51, 13.844], [-2.811, 0.149, 13.829], [-4.343, -2.212, 13.829], [-5.877, -4.57, 13.835], [-7.412, -6.931, 13.837], [-2.555, 5.02, 13.849], [-4.086, 2.657, 13.841], [-5.619, 0.294, 13.831], [-7.154, -2.066, 13.841], [-8.687, -4.423, 13.856], [-3.834, 7.525, 13.867], [-5.362, 5.165, 13.848], [-6.894, 2.802, 13.836], [-8.428, 0.439, 13.842], [-9.963, -1.918, 13.861], [-5.108, 10.029, 13.836], [-6.64, 7.671, 13.838], [-8.173, 5.31, 13.836], [-9.706, 2.946, 13.836], [-11.238, 0.587, 13.848], [-11.154, 2.212, 11.521], [-8.855, -7.668, 11.521], [-1.447, -0.737, 11.521], [-2.98, -3.097, 11.521], [-8.088, 6.931, 11.521], [-9.621, 4.572, 11.521], [-1.192, 4.129, 11.521], [-2.724, 1.77, 11.521], [-4.257, -0.59, 11.521], [-5.79, -2.949, 11.521], [-7.322, -5.309, 11.521], [-2.469, 6.636, 11.521], [-4.002, 4.277, 11.521], [-5.534, 1.917, 11.521], [-7.067, -0.442, 11.521], [-8.599, -2.802, 11.521], [-3.746, 9.143, 11.521], [-5.279, 6.784, 11.521], [-6.811, 4.424, 11.521], [-8.344, 2.065, 11.521], [-9.876, -0.295, 11.521], [-9.791, 1.327, 9.243], [-11.068, 3.834, 9.243], [-3.661, 10.765, 9.243], [-5.194, 8.406, 9.243], [-6.726, 6.046, 9.243], [-8.259, 3.687, 9.243], [-8.77, -6.046, 9.243], [-1.362, 0.885, 9.243], [-2.895, -1.475, 9.243], [-4.427, -3.834, 9.243], [-5.96, -6.194, 9.243], [-10.047, -3.539, 9.243], [-2.639, 3.392, 9.243], [-4.172, 1.032, 9.243], [-5.704, -1.327, 9.243], [-7.237, -3.687, 9.243], [-2.384, 8.258, 9.243], [-3.916, 5.899, 9.243], [-5.449, 3.539, 9.243], [-6.982, 1.18, 9.243], [-8.514, -1.18, 9.243], [-8.429, 0.442, 6.926], [-9.706, 2.949, 6.926], [-11.239, 0.59, 6.926], [-3.831, 7.521, 6.926], [-5.364, 5.161, 6.926], [-6.896, 2.802, 6.926], [-7.407, -6.931, 6.926], [0.0, 0.0, 6.926], [-5.108, 10.028, 6.926], [-6.641, 7.668, 6.926], [-8.174, 5.309, 6.926], [-8.684, -4.424, 6.926], [-1.277, 2.507, 6.926], [-2.81, 0.148, 6.926], [-4.342, -2.212, 6.926], [-5.875, -4.572, 6.926], [-9.962, -1.917, 6.926], [-2.554, 5.014, 6.926], [-4.087, 2.654, 6.926], [-5.619, 0.295, 6.926], [-7.152, -2.065, 6.926]]}}, {"contact_thickness": "5 planes", "contact_strains": [-0.0024, -0.0024], "area_A2": 143.96, "weight": 0.5, "values": {"electron_barrier_eV": 0.666, "hole_barrier_eV": 2.609, "work_function_of_slab_underside_eV": 4.201, "vacuum_level_change_on_adding_sheet_eV": 0.007, "rigid_work_of_separation_J_per_m2": 0.287, "spacing_between_outer_planes_A": 3.502}, "largest_force_eV_per_A": 0.018, "structure_from_learned_potential": {"cell_A": [[-3.576, 12.387, 0.0], [-8.94, -9.291, 0.0], [0.0, 0.0, 31.05]], "symbols": ["Ga", "Ga", "S", "S", "Ga", "Ga", "S", "S", "Ga", "Ga", "S", "S", "Ga", "Ga", "S", "S", "Ga", "Ga", "S", "S", "Ga", "Ga", "S", "S", "Ga", "Ga", "S", "S", "Ga", "Ga", "S", "S", "Ga", "Ga", "S", "S", "Ga", "Ga", "S", "S", "Ga", "Ga", "S", "S", "Ga", "Ga", "S", "S", "Ga", "Ga", "S", "S", "Al", "Al", "Al", "Al", "Al", "Al", "Al", "Al", "Al", "Al", "Al", "Al", "Al", "Al", "Al", "Al", "Al", "Al", "Al", "Al", "Al", "Al", "Al", "Al", "Al", "Al", "Al", "Al", "Al", "Al", "Al", "Al", "Al", "Al", "Al", "Al", "Al", "Al", "Al", "Al", "Al", "Al", "Al", "Al", "Al", "Al", "Al", "Al", "Al", "Al", "Al", "Al", "Al", "Al", "Al", "Al", "Al", "Al", "Al", "Al", "Al", "Al", "Al", "Al", "Al", "Al", "Al", "Al", "Al", "Al", "Al", "Al", "Al", "Al", "Al", "Al", "Al", "Al", "Al", "Al", "Al", "Al", "Al", "Al", "Al", "Al", "Al", "Al", "Al", "Al", "Al", "Al", "Al", "Al", "Al", "Al", "Al", "Al", "Al", "Al", "Al", "Al", "Al", "Al", "Al"], "positions_A": [[-12.797, -2.124, 22.971], [-12.795, -2.125, 20.522], [-12.798, -0.054, 24.039], [-12.796, -0.056, 19.425], [-14.586, 0.98, 22.964], [-14.592, 0.978, 20.511], [-14.586, 3.043, 24.045], [-14.6, 3.043, 19.396], [-16.374, 4.073, 22.974], [-16.374, 4.072, 20.516], [-16.372, 6.136, 24.05], [-16.38, 6.125, 19.389], [-11.003, 0.974, 22.969], [-11.005, 0.981, 20.518], [-11.006, 3.044, 24.037], [-11.006, 3.039, 19.405], [-12.799, 4.07, 22.965], [-12.799, 4.076, 20.504], [-12.796, 6.139, 24.033], [-12.807, 6.132, 19.389], [-14.59, 7.163, 22.965], [-14.583, 7.166, 20.506], [-14.582, 9.23, 24.038], [-14.586, 9.233, 19.411], [-9.213, 4.07, 22.963], [-9.219, 4.078, 20.502], [-9.222, 6.139, 24.031], [-9.215, 6.136, 19.39], [-11.009, 7.17, 22.956], [-11.009, 7.172, 20.496], [-11.006, 9.234, 24.033], [-11.009, 9.25, 19.392], [-12.795, 10.269, 22.966], [-12.791, 10.271, 20.508], [-12.791, 12.332, 24.045], [-12.786, 12.344, 19.403], [-5.642, 4.067, 22.969], [-5.642, 4.07, 20.513], [-5.647, 6.134, 24.042], [-5.636, 6.126, 19.407], [-7.43, 7.17, 22.962], [-7.435, 7.167, 20.502], [-7.435, 9.236, 24.036], [-7.436, 9.243, 19.398], [-9.219, 10.275, 22.964], [-9.223, 10.27, 20.505], [-9.22, 12.333, 24.05], [-9.221, 12.348, 19.386], [-11.003, 13.365, 22.97], [-11.008, 13.369, 20.513], [-11.007, 15.428, 24.047], [-10.992, 15.425, 19.388], [-0.009, 0.001, 16.246], [-1.288, 2.513, 16.279], [-2.815, 0.156, 16.358], [-4.346, -2.2, 16.294], [-5.875, -4.563, 16.226], [-7.413, -6.932, 16.223], [-2.562, 5.021, 16.273], [-4.089, 2.667, 16.436], [-5.622, 0.299, 16.446], [-7.158, -2.051, 16.285], [-8.688, -4.416, 16.228], [-3.839, 7.527, 16.244], [-5.368, 5.165, 16.307], [-6.9, 2.804, 16.4], [-8.433, 0.448, 16.32], [-9.97, -1.908, 16.246], [-5.116, 10.034, 16.249], [-6.643, 7.674, 16.24], [-8.173, 5.307, 16.256], [-9.708, 2.948, 16.261], [-11.246, 0.595, 16.243], [-11.154, 2.212, 13.955], [-8.855, -7.668, 13.955], [-1.447, -0.737, 13.955], [-2.98, -3.097, 13.955], [-8.088, 6.931, 13.955], [-9.621, 4.572, 13.955], [-1.192, 4.129, 13.955], [-2.724, 1.77, 13.955], [-4.257, -0.59, 13.955], [-5.79, -2.949, 13.955], [-7.322, -5.309, 13.955], [-2.469, 6.636, 13.955], [-4.002, 4.277, 13.955], [-5.534, 1.917, 13.955], [-7.067, -0.442, 13.955], [-8.599, -2.802, 13.955], [-3.746, 9.143, 13.955], [-5.279, 6.784, 13.955], [-6.811, 4.424, 13.955], [-8.344, 2.065, 13.955], [-9.876, -0.295, 13.955], [-9.791, 1.327, 11.644], [-11.068, 3.834, 11.644], [-3.661, 10.765, 11.644], [-5.194, 8.406, 11.644], [-6.726, 6.046, 11.644], [-8.259, 3.687, 11.644], [-8.77, -6.046, 11.644], [-1.362, 0.885, 11.644], [-2.895, -1.475, 11.644], [-4.427, -3.834, 11.644], [-5.96, -6.194, 11.644], [-10.047, -3.539, 11.644], [-2.639, 3.392, 11.644], [-4.172, 1.032, 11.644], [-5.704, -1.327, 11.644], [-7.237, -3.687, 11.644], [-2.384, 8.258, 11.644], [-3.916, 5.899, 11.644], [-5.449, 3.539, 11.644], [-6.982, 1.18, 11.644], [-8.514, -1.18, 11.644], [-8.429, 0.442, 9.33], [-9.706, 2.949, 9.33], [-11.239, 0.59, 9.33], [-3.831, 7.521, 9.33], [-5.364, 5.161, 9.33], [-6.896, 2.802, 9.33], [-7.407, -6.931, 9.33], [0.0, 0.0, 9.33], [-5.108, 10.028, 9.33], [-6.641, 7.668, 9.33], [-8.174, 5.309, 9.33], [-8.684, -4.424, 9.33], [-1.277, 2.507, 9.33], [-2.81, 0.148, 9.33], [-4.342, -2.212, 9.33], [-5.875, -4.572, 9.33], [-9.962, -1.917, 9.33], [-2.554, 5.014, 9.33], [-4.087, 2.654, 9.33], [-5.619, 0.295, 9.33], [-7.152, -2.065, 9.33], [-7.067, -0.442, 7.0], [-8.344, 2.065, 7.0], [-9.876, -0.295, 7.0], [-2.469, 6.636, 7.0], [-4.002, 4.277, 7.0], [-5.534, 1.917, 7.0], [-9.621, 4.572, 7.0], [-11.154, 2.212, 7.0], [-3.746, 9.143, 7.0], [-5.279, 6.784, 7.0], [-6.811, 4.424, 7.0], [-7.322, -5.309, 7.0], [-8.855, -7.668, 7.0], [-1.447, -0.737, 7.0], [-2.98, -3.097, 7.0], [-8.088, 6.931, 7.0], [-8.599, -2.802, 7.0], [-10.132, -5.161, 7.0], [-2.724, 1.77, 7.0], [-4.257, -0.59, 7.0], [-5.79, -2.949, 7.0]]}, "structure_after_dft": {"cell_A": [[-3.576, 12.387, 0.0], [-8.94, -9.291, 0.0], [0.0, 0.0, 31.05]], "symbols": ["Ga", "Ga", "S", "S", "Ga", "Ga", "S", "S", "Ga", "Ga", "S", "S", "Ga", "Ga", "S", "S", "Ga", "Ga", "S", "S", "Ga", "Ga", "S", "S", "Ga", "Ga", "S", "S", "Ga", "Ga", "S", "S", "Ga", "Ga", "S", "S", "Ga", "Ga", "S", "S", "Ga", "Ga", "S", "S", "Ga", "Ga", "S", "S", "Ga", "Ga", "S", "S", "Al", "Al", "Al", "Al", "Al", "Al", "Al", "Al", "Al", "Al", "Al", "Al", "Al", "Al", "Al", "Al", "Al", "Al", "Al", "Al", "Al", "Al", "Al", "Al", "Al", "Al", "Al", "Al", "Al", "Al", "Al", "Al", "Al", "Al", "Al", "Al", "Al", "Al", "Al", "Al", "Al", "Al", "Al", "Al", "Al", "Al", "Al", "Al", "Al", "Al", "Al", "Al", "Al", "Al", "Al", "Al", "Al", "Al", "Al", "Al", "Al", "Al", "Al", "Al", "Al", "Al", "Al", "Al", "Al", "Al", "Al", "Al", "Al", "Al", "Al", "Al", "Al", "Al", "Al", "Al", "Al", "Al", "Al", "Al", "Al", "Al", "Al", "Al", "Al", "Al", "Al", "Al", "Al", "Al", "Al", "Al", "Al", "Al", "Al", "Al", "Al", "Al", "Al", "Al", "Al"], "positions_A": [[-12.84, -2.151, 23.195], [-12.839, -2.15, 20.759], [-12.839, -0.086, 24.27], [-12.839, -0.086, 19.676], [-14.626, 0.947, 23.196], [-14.626, 0.946, 20.758], [-14.627, 3.012, 24.269], [-14.629, 3.011, 19.673], [-16.415, 4.044, 23.194], [-16.413, 4.045, 20.756], [-16.416, 6.108, 24.269], [-16.416, 6.106, 19.67], [-11.05, 0.945, 23.195], [-11.051, 0.947, 20.759], [-11.051, 3.011, 24.267], [-11.051, 3.01, 19.676], [-12.839, 4.043, 23.194], [-12.84, 4.044, 20.757], [-12.839, 6.108, 24.267], [-12.841, 6.107, 19.673], [-14.628, 7.139, 23.194], [-14.628, 7.14, 20.756], [-14.627, 9.204, 24.268], [-14.628, 9.205, 19.673], [-9.262, 4.042, 23.193], [-9.262, 4.044, 20.756], [-9.263, 6.107, 24.267], [-9.261, 6.108, 19.675], [-11.051, 7.141, 23.193], [-11.052, 7.14, 20.756], [-11.05, 9.205, 24.267], [-11.051, 9.209, 19.677], [-12.839, 10.237, 23.194], [-12.841, 10.237, 20.757], [-12.838, 12.301, 24.27], [-12.838, 12.303, 19.675], [-5.688, 4.042, 23.194], [-5.686, 4.043, 20.756], [-5.688, 6.107, 24.268], [-5.684, 6.106, 19.673], [-7.476, 7.141, 23.194], [-7.472, 7.14, 20.757], [-7.475, 9.205, 24.269], [-7.474, 9.208, 19.675], [-9.262, 10.238, 23.193], [-9.261, 10.237, 20.758], [-9.262, 12.302, 24.269], [-9.262, 12.303, 19.675], [-11.051, 13.333, 23.194], [-11.051, 13.335, 20.757], [-11.051, 15.397, 24.269], [-11.048, 15.398, 19.672], [-0.001, 0.0, 16.167], [-1.279, 2.505, 16.17], [-2.811, 0.148, 16.184], [-4.344, -2.21, 16.174], [-5.875, -4.571, 16.163], [-7.407, -6.932, 16.163], [-2.554, 5.011, 16.171], [-4.086, 2.653, 16.186], [-5.619, 0.297, 16.18], [-7.151, -2.063, 16.173], [-8.684, -4.425, 16.164], [-3.831, 7.52, 16.167], [-5.362, 5.159, 16.177], [-6.894, 2.802, 16.183], [-8.427, 0.444, 16.178], [-9.96, -1.917, 16.167], [-5.112, 10.028, 16.168], [-6.642, 7.667, 16.166], [-8.172, 5.308, 16.167], [-9.704, 2.95, 16.169], [-11.238, 0.591, 16.168], [-11.154, 2.212, 13.822], [-8.855, -7.668, 13.822], [-1.447, -0.737, 13.822], [-2.98, -3.097, 13.822], [-8.088, 6.931, 13.822], [-9.621, 4.572, 13.822], [-1.192, 4.129, 13.822], [-2.724, 1.77, 13.822], [-4.257, -0.59, 13.822], [-5.79, -2.949, 13.822], [-7.322, -5.309, 13.822], [-2.469, 6.636, 13.822], [-4.002, 4.277, 13.822], [-5.534, 1.917, 13.822], [-7.067, -0.442, 13.822], [-8.599, -2.802, 13.822], [-3.746, 9.143, 13.822], [-5.279, 6.784, 13.822], [-6.811, 4.424, 13.822], [-8.344, 2.065, 13.822], [-9.876, -0.295, 13.822], [-9.791, 1.327, 11.493], [-11.068, 3.834, 11.493], [-3.661, 10.765, 11.493], [-5.194, 8.406, 11.493], [-6.726, 6.046, 11.493], [-8.259, 3.687, 11.493], [-8.77, -6.046, 11.493], [-1.362, 0.885, 11.493], [-2.895, -1.475, 11.493], [-4.427, -3.834, 11.493], [-5.96, -6.194, 11.493], [-10.047, -3.539, 11.493], [-2.639, 3.392, 11.493], [-4.172, 1.032, 11.493], [-5.704, -1.327, 11.493], [-7.237, -3.687, 11.493], [-2.384, 8.258, 11.493], [-3.916, 5.899, 11.493], [-5.449, 3.539, 11.493], [-6.982, 1.18, 11.493], [-8.514, -1.18, 11.493], [-8.429, 0.442, 9.162], [-9.706, 2.949, 9.162], [-11.239, 0.59, 9.162], [-3.831, 7.521, 9.162], [-5.364, 5.161, 9.162], [-6.896, 2.802, 9.162], [-7.407, -6.931, 9.162], [0.0, 0.0, 9.162], [-5.108, 10.028, 9.162], [-6.641, 7.668, 9.162], [-8.174, 5.309, 9.162], [-8.684, -4.424, 9.162], [-1.277, 2.507, 9.162], [-2.81, 0.148, 9.162], [-4.342, -2.212, 9.162], [-5.875, -4.572, 9.162], [-9.962, -1.917, 9.162], [-2.554, 5.014, 9.162], [-4.087, 2.654, 9.162], [-5.619, 0.295, 9.162], [-7.152, -2.065, 9.162], [-7.067, -0.442, 6.811], [-8.344, 2.065, 6.811], [-9.876, -0.295, 6.811], [-2.469, 6.636, 6.811], [-4.002, 4.277, 6.811], [-5.534, 1.917, 6.811], [-9.621, 4.572, 6.811], [-11.154, 2.212, 6.811], [-3.746, 9.143, 6.811], [-5.279, 6.784, 6.811], [-6.811, 4.424, 6.811], [-7.322, -5.309, 6.811], [-8.855, -7.668, 6.811], [-1.447, -0.737, 6.811], [-2.98, -3.097, 6.811], [-8.088, 6.931, 6.811], [-8.599, -2.802, 6.811], [-10.132, -5.161, 6.811], [-2.724, 1.77, 6.811], [-4.257, -0.59, 6.811], [-5.79, -2.949, 6.811]]}}], "run_times": ["starting structure from the learned potential PET-MAD, 2 runs (136 to 157 atoms): 57 to 70 s each on 16 vCPUs (AMD EPYC).", "r²SCAN+rVV10 relaxation in our DFT code, 2 runs (136 to 157 atoms): 764 to 1,568 s each on 60 vCPUs (AMD EPYC, Intel Xeon).", "r²SCAN+rVV10 single point in our DFT code, 2 runs (136 to 157 atoms): 172 to 204 s each on 60 vCPUs (AMD EPYC).", "r²SCAN+rVV10 single points on the whole and its two parts in our DFT code, 2 runs (136 to 157 atoms): 169 to 210 s each on 60 vCPUs (AMD EPYC, Intel Xeon)."]}